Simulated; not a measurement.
{"formula": "Cs2RbAlSb2", "space_group": "Ibam", "property": "relaxed structure and formation energy", "method": {"name": "r²SCAN+rVV10", "program": "dft"}, "notes": ["The values with spin–orbit coupling rest on a further run, with no atom moved. All the others leave it out.", "The hull is built from a list of measured and predicted phases of these elements, in the same method. Most of those were relaxed by a learned potential and then loosely by DFT, which in a few left the potential's cell as it was.", "The formation energy is relative to bcc Cs, bcc Rb, fcc Al and rhombohedral Sb.", "Our list of phases has no other structure of this formula, so none was compared.", "Without spin–orbit coupling, a narrow gap in r²SCAN+rVV10 of a compound of Sb, Te, Hg or Tl can be too wide as well as too narrow."], "structure": {"cell": {"a": 8.423, "b": 16.304, "c": 7.32}, "sites": [["Cs", "8j", 0.2347, 0.3275, 0], ["Rb", "4a", 0, 0, 0.25], ["Al", "4b", 0.5, 0, 0.25], ["Sb", "8j", 0.1758, 0.5886, 0]], "relaxed_in": "r²SCAN+rVV10", "before_relaxation": {"source": "a calculated one from the Open Quantum Materials Database", "space_group": "Ibam", "cell": {"a": 8.841, "b": 16.434, "c": 7.434}, "sites": [["Cs", "8j", 0.2056, 0.3252, 0], ["Rb", "4a", 0, 0, 0.25], ["Al", "4b", 0.5, 0, 0.25], ["Sb", "8j", 0.1772, 0.5838, 0]]}}, "values": {"formation_energy_eV_per_atom": -0.594, "energy_above_hull_meV_per_atom": 0, "cohesive_energy_eV_per_atom": 2.55, "band_gap_eV": 1.06, "gap_is_direct": false, "least_direct_gap_eV": 1.07, "density_g_per_cm3": 4.11, "volume_Å3_per_atom": 41.88, "magnetic_order": "none", "formation_energy_with_spin_orbit_eV_per_atom": -0.595, "band_gap_with_spin_orbit_eV": 1.05, "least_direct_gap_with_spin_orbit_eV": 1.07, "dimensions_of_bonding": 3, "is_polar": false, "nearest_neighbours_Å": {"Al–Sb": 2.76, "Rb–Sb": 3.59, "Cs–Sb": 3.72}, "neighbours": {"Cs": "5 Sb at 3.72 to 4.29 Å, 2 Al at 3.89 Å, 2 Rb at 4.03 Å and 2 Cs at 4.46 Å", "Rb": "4 Sb at 3.59 Å, 2 Rb at 3.66 Å and 4 Cs at 4.03 Å", "Al": "4 Sb at 2.76 Å, 2 Al at 3.66 Å and 4 Cs at 3.89 Å", "Sb": "2 Al at 2.76 Å (83° apart), 2 Rb at 3.59 Å and 4 Cs (1 at 3.72, 2 at 3.94 and 1 at 3.97 Å) [1 more Cs at 4.29 Å]"}, "lowest_mixture_of_other_formulas": [{"formula": "Cs3Al2Sb3", "space_group": "P2_1/m", "share_of_atoms": 0.444, "formation_energy_eV_per_atom": -0.575, "structure_is_by_analogy": true}, {"formula": "Cs6AlSb3", "space_group": "P2_1/m", "share_of_atoms": 0.278, "formation_energy_eV_per_atom": -0.636}, {"formula": "Rb6AlSb3", "space_group": "P2_1/m", "share_of_atoms": 0.278, "formation_energy_eV_per_atom": -0.573, "structure_is_from": "the Materials Project"}], "energy_above_that_mixture_meV_per_atom": -3}, "notes_on_the_results": {"notes": ["DFT reaches this structure both by itself and after a learned potential has taken the relaxation's first steps. No distortion of lower symmetry was looked for, except any that an order of spins or orbitals brings, so the crystal may be unstable against one.", "The relaxed crystal is itself among the listed phases, one from OQMD.", "No moments survive from a start with parallel spins.", "The band gap is indirect, from a point near k = (0, 0.43, 0) to Γ. At their nearest, the two edges' k-points lie 0.17 Å⁻¹ apart. The least direct gap lies at Γ. Here k is in the reciprocal axes of the conventional cell."], "on_the_method": {"known_error": "On compounds with a large volume per atom in our tests, it missed measured formation enthalpies by 0.06 eV per atom and volumes by 1.7% on average. Its competing phases and elements may have used any of our builds. Put on one zero, their energies agreed within 0.13 meV per atom in nine of ten, but about one magnetic run in fifty ended in another state."}}, "run_times": {"relaxation_and_ground_state": ["The learned potential PET-MAD, first guess at the structure, which DFT may not use (12 atoms): 15 s on 4 vCPUs (AMD EPYC).", "r²SCAN+rVV10 single point, 3 runs (12 atoms, 16 k-points): from 21 s to 22 s (both of those: spin-polarised) on 4 vCPUs (Intel Xeon), summing to 64 s.", "r²SCAN+rVV10 relaxation, 2 runs (12 atoms, 16 k-points): 36 s (6 steps) and 50 s (7 steps) on 4 vCPUs (Intel Xeon).", "r²SCAN+rVV10 relaxation (12 atoms, 75 k-points, 2 steps): 15 s on 16 vCPUs (Intel Xeon).", "r²SCAN+rVV10 single point with band energies (12 atoms, 24 k-points, bands at 46 k-points): 39 s on 16 vCPUs (Intel Xeon).", "r²SCAN+rVV10 single point with band energies (12 atoms, 24 k-points, bands at 11 k-points): 41 s on 4 vCPUs (Intel Xeon).", "r²SCAN+rVV10+SOC single point with band energies (12 atoms, 16 k-points, bands at 10 k-points): 20 s on 16 vCPUs (Intel Xeon).", "Together these used 33 vCPU-minutes."]}}